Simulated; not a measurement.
{"formula": "CH4CsN3", "space_group": "Pnma", "property": "refractive index and optical absorption", "method": {"name": "r²SCAN+rVV10 by independent particles, moved to HSE06's gap, without excitons, local fields, phonons or spin–orbit coupling", "program": "dft", "known_error": "In our tests on 54 crystals with direct gaps over 1.2 eV, it missed the refractive index measured below the gap by 3% on average, while Abbe numbers were about a quarter too high, and absorption near the edge was often only half the measured."}, "notes": ["Local fields, which are strong in a molecule or a molecular ion, would lower the index most along its bonds, and can halve the birefringence.", "The remaining notes are on the crystal's structure and ground state.", "The gap in r²SCAN+rVV10 is typically 20 to 30% too narrow, by our tests."], "structure": {"cell": {"a": 7.042, "b": 7.17, "c": 7.748}, "sites": [["Cs", "4c", 0.0167, 0.25, 0.0787], ["C", "4c", 0.1225, 0.25, 0.6307], ["N", "4c", -0.0128, 0.25, 0.5026], ["N", "8d", 0.1805, 0.0813, 0.6834], ["H", "8d", 0.0598, 0.6277, 0.5501], ["H", "8d", 0.2162, 0.5997, 0.2742]], "relaxed_in": "r²SCAN+rVV10", "starting_structure": "a calculated one from the Materials Project"}, "values": {"refractive_index_at_long_wavelengths": 1.76, "electronic_permittivity": 3.08, "refractive_index_at_589_nm": 1.78, "refractive_index_at_589_nm_by_polarisation": {"along a": 1.73, "along b": 1.87, "along c": 1.74}, "birefringence_at_long_wavelengths": 0.121, "birefringence_at_589_nm": 0.134, "abbe_number": 39, "onset_of_direct_absorption_at_1_per_μm_eV": 5.67, "onset_above_band_gap_eV": 0.15, "onset_of_direct_absorption_at_10_per_μm_eV": 5.91, "direct_absorption_at_589_nm_per_μm": 0, "efficiency_of_an_ideal_solar_cell_0.5_μm_thick_by_direct_absorption_percent": 0.0}, "ground_state": {"method": "r²SCAN+rVV10", "program": "dft", "energy_above_hull_meV_per_atom": 0, "magnetic_order": "none"}, "notes_on_the_results": {"notes": ["Every transition is moved up by 0.85 eV, which makes the least direct gap 5.58 eV, as in HSE06. The band gap in HSE06 is 5.53 eV, and without phonons nothing is absorbed between the two.", "The transition across r²SCAN+rVV10's least direct gap, at Γ, is forbidden or nearly so: its Kane energy 2|p|²/m is under 0.01 eV. The first transition at that point whose mean Kane energy is 1 eV or more lies 0.45 eV higher.", "Some polarisation reaches 1 per μm at 5.64 eV, and at 5.95 eV all of them do, a spread of 0.31 eV. By axis, it is first reached at 5.95 eV along a, 5.64 eV along b and 5.88 eV along c.", "Up to 13 eV, the mean ε₂, smoothed, has peaks of 2.4 at 6.2 eV, 4.3 at 6.9 eV, 2.1 at 9.3 eV and 2.3 at 11.3 eV.", "The onsets share the error of HSE06's gap. In our tests on crystals other than halides to which it gave 4 to 6 eV, HSE06 missed 14 measured band gaps by 0.4 eV on average, nearly always too narrow, and 28 edges of absorption by as much, either way."]}, "run_times": {"this_property": ["HSE06 single point with band energies (36 atoms, 3×3×3 k-mesh, bands at 9 k-points): 35 s on 16 vCPUs (AMD EPYC).", "r²SCAN+rVV10 single point with independent-particle optics, 2 runs (36 atoms, 48 k-points): 14 s (1 k-point for the optics, 61 empty bands) and 3.5 min (92 empty bands) on 16 vCPUs (AMD EPYC).", "Together these used 70 vCPU-minutes."]}}